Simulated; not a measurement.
{"formula": "LiCoO2", "space_group": "R-3m", "property": "Seebeck coefficient against doping and temperature", "of": {"carriers": "electrons"}, "method": {"name": "Boltzmann equation at a constant relaxation time, on r²SCAN+U's bands with spin–orbit coupling", "program": "The DFT code and BoltzTraP2 26.3.1", "known_error": "In our only tests with gaps over 1 eV in r²SCAN, on three oxides and TiCoSb, whose gaps reach 2.2 eV, it fell short of all 14 measured coefficients, typically by a third."}, "notes": ["BoltzTraP2 interpolated the bands from 306 k-points that symmetry leaves distinct, and misses further points near the edges by about 1 meV.", "Each mass is that of one parabolic band with as many electrons and the same conductivity or Seebeck coefficient.", "The values without an axis are for grains of all orientations side by side.", "While one sign of carrier conducts, the coefficient depends on how the relaxation time changes with energy, and not on its length. The second set of values has scattering in proportion to the density of states, which in doped crystals missed measurements by more, nearly always falling short, and sometimes had the wrong sign.", "Doping only moves the Fermi level in the static crystal's bands, which is crude at 10²¹ per cm³. Phonon drag and polarons are left out, and whether the crystal can be so doped or so heated isn't calculated.", "The remaining notes are on the crystal's structure and ground state.", "In a compound of low-spin Fe, Co or Ni without moments, the gap in r²SCAN+U can be too wide as well as too narrow."], "caution": "Some of these results are doubtful; see the notes after them.", "values": {"net_doping_per_cm3": [1e+18, 1e+19, 1e+20, 1e+21], "seebeck_coefficient_microvolt_per_K": {"300 K": [-727, -529, -333, -153], "600 K": [-823, -625, -427, -236], "900 K": [-880, -682, -484, -289]}, "seebeck_coefficient_with_scattering_by_density_of_states_microvolt_per_K": {"300 K": [-668, -470, -275, -102], "600 K": [-757, -559, -362, -171], "900 K": [-812, -613, -415, -221]}, "seebeck_coefficient_by_axis_microvolt_per_K": {"a": {"300 K": [-727, -529, -333, -152], "600 K": [-824, -626, -428, -237], "900 K": [-883, -685, -487, -292]}, "c": {"300 K": [-728, -530, -333, -154], "600 K": [-820, -622, -424, -232], "900 K": [-871, -672, -474, -279]}}, "conductivity_over_relaxation_time_1e18_per_ohm_m_s": {"300 K": [0.015, 0.15, 1.5, 15], "600 K": [0.013, 0.13, 1.3, 12], "900 K": [0.01, 0.1, 1.0, 9.9]}, "conductivity_over_relaxation_time_by_axis_1e18_per_ohm_m_s": {"a": {"300 K": [0.018, 0.18, 1.8, 17], "600 K": [0.015, 0.15, 1.5, 14], "900 K": [0.012, 0.12, 1.2, 12]}, "c": {"300 K": [0.01, 0.1, 1.0, 9.9], "600 K": [0.0087, 0.087, 0.86, 8.3], "900 K": [0.0067, 0.067, 0.67, 6.4]}}, "fermi_level_above_the_conduction_band_bottom_eV": {"300 K": [-0.15, -0.09, -0.03, 0.05], "600 K": [-0.37, -0.25, -0.13, 0.0], "900 K": [-0.61, -0.44, -0.26, -0.07]}, "conductivity_mass_in_electron_masses": {"300 K": [1.8, 1.8, 1.9, 1.9], "600 K": [2.2, 2.2, 2.2, 2.3], "900 K": [2.8, 2.8, 2.8, 2.9]}, "seebeck_mass_in_electron_masses": {"300 K": [6.1, 6.1, 6.1, 6.3], "600 K": [6.4, 6.4, 6.4, 6.5], "900 K": [6.7, 6.7, 6.7, 6.7]}, "highest_power_factor_over_relaxation_time_1e10_W_per_m_K2_s": {"300 K": 34, "600 K": 68, "900 K": 82}, "doping_at_that_power_factor_per_cm3": {"300 K": 1e+21, "600 K": 1e+21, "900 K": 1e+21}, "seebeck_coefficient_at_that_power_factor_microvolt_per_K": {"300 K": -153, "600 K": -236, "900 K": -289}, "gap_of_these_bands_eV": 2.86}, "structure": {"cell": {"a": 2.807, "c": 14.002}, "sites": [["Li", "3a", 0, 0, 0], ["Co", "3b", 0, 0, 0.5], ["O", "6c", 0, 0, 0.2398]], "relaxed_in": "r²SCAN+U (U = 2.3 eV on Co)", "starting_structure": "a measured one from the Crystallography Open Database"}, "ground_state": {"method": "r²SCAN+U", "program": "dft", "energy_above_hull_meV_per_atom": 0, "magnetic_order": "none"}, "notes_on_the_results": {"notes": ["The bands have a gap of 2.86 eV, against a gap of 2.86 eV without spin–orbit coupling.", "Within 0.3 eV of their bottom, the conduction bands have minima at a point near k = (0.27, 0, 1.12) (6 valleys) and at a point near k = (0.24, 0.24, 0) (6 valleys, 0.27 eV higher). Here k is in the reciprocal axes of the conventional cell. Valleys with a barrier of under 15 meV between them count as one.", "The highest power factor is sought among the dopings of 10¹⁷ to 10²¹ per cm³ that give the coefficient the carriers' own sign, and leave the Fermi level within 0.5 eV of the gap. At 300, 600 and 900 K it is still rising at one of those limits."]}, "run_times": {"this_property": ["r²SCAN+U+SOC single point with band energies, 2 runs (4 atoms, 256 k-points): 9 s (bands at 132 k-points) and 12 s (bands at 214 k-points) on 4 vCPUs (AMD EPYC).", "BoltzTraP2, band interpolation and Boltzmann transport (4 atoms, 6 bands, 306 irreducible k-points): 13 s on 4 vCPUs (AMD EPYC).", "BoltzTraP2, band interpolation and search for valleys (4 atoms, 6 bands, 306 irreducible k-points): 5 s on 4 vCPUs (AMD EPYC).", "Together these used 2.6 vCPU-minutes."]}}